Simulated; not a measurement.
{"formula": "LaNb3O9", "space_group": "P2_1/m", "property": "orbital make-up of the electronic states", "method": {"name": "r²SCAN, with Löwdin's projections of the states", "program": "our DFT code", "known_error": "In our tests on 61 crystals, our DFT code and VASP agreed within 0.05 eV on a centre and 1 point on a share nine times in ten, but another choice of orbitals often changes a share by 10 to 60% of itself, and typically moves a centre by 0.1 eV, or by 0.3 for an early metal's d and 0.7 for a metal's p."}, "notes": ["Our DFT code projects the states on free atoms' orbitals, made orthogonal by Löwdin's method, and our own script averages over energy, so counts and shares are approximate.", "A shell's centre is the mean energy of the middle 80% of its filled states, over all its element's atoms, and its marks are the means around their 10% and 90% points. Its count includes its share of the bonds, so a formally empty shell has one too.", "What a shell has below the lowest energy that is counted, as in the 2s bands of N, O and F, is left out, so its count can be short.", "Energies are from the valence-band top, and states are counted down to −12 eV. A shell may have gaps between its marks, so its centre is a mean and needn't be a level. Weight in a distant band can pull a mark far out, and the centre too.", "The shares of the highest filled and the lowest empty state are means over any states that are degenerate with them. Those within 0.3 eV can differ, since a flatter band nearby can outweigh that state.", "The rest of the states lies in shells that aren't named, such as most elements' outer s, or in no orbital, as between the atoms. Most metals' empty p shells aren't projected on, so their neighbours' counts and shares take in part of that weight.", "The d shell of La is wide enough to take in part of the neighbours' states, so its weight in the filled states can be too high.", "The f shell of La is empty in the free atom, so its count is mixed in from other states, and its weight in the filled states depends much on the projection.", "The remaining notes are on the crystal's structure and ground state.", "In a wide-gap oxide of Ti, V, Nb, Ta, Mo or W, the gap in r²SCAN is typically 0 to 15% below the measured edge of absorption, by our tests."], "structure": {"cell": {"a": 5.479, "b": 7.592, "c": 8.216, "beta": 91.99}, "sites": [["La", "2e", 0.033, 0.25, 0.4358], ["Nb", "2a", 0, 0, 0], ["Nb", "4f", 0.4774, 0.0079, 0.7014], ["O", "2e", 0.08, 0.25, 0.9868], ["O", "2e", 0.3599, 0.25, 0.6636], ["O", "2e", 0.4487, 0.25, 0.3105], ["O", "4f", 0.157, 0.5511, 0.7879], ["O", "4f", 0.2692, 0.5357, 0.4658], ["O", "4f", 0.3156, 0.5468, 0.1219]], "relaxed_in": "r²SCAN", "starting_structure": "a calculated one from the Alexandria database"}, "values": {"filled_shells": {"La 5d": {"electrons_per_atom": 1.0, "centre_eV": -2.59, "lower_mark_eV": -4.3, "upper_mark_eV": -0.8}, "La 4f": {"electrons_per_atom": 0.2, "centre_eV": -1.57, "lower_mark_eV": -3.5, "upper_mark_eV": -0.4}, "Nb 4d": {"electrons_per_atom": 2.5, "centre_eV": -3.39, "lower_mark_eV": -4.8, "upper_mark_eV": -1.5}, "O 2p": {"electrons_per_atom": 4.8, "centre_eV": -1.98, "lower_mark_eV": -4.2, "upper_mark_eV": -0.3}}, "shares_within_0.3_eV_of_the_valence_band_top_percent": {"O 2p": 95, "Nb 4d": 2, "La 5d": 1, "the rest": 2}, "shares_within_0.3_eV_of_the_conduction_band_bottom_percent": {"Nb 4d": 90, "O 2p": 7, "La 4f": 1, "La 5d": 1, "the rest": 1}, "shares_of_the_highest_filled_state_percent": {"O 2p": 96, "Nb 4d": 1, "La 4f": 1, "the rest": 1}, "shares_of_the_lowest_empty_state_percent": {"Nb 4d": 93, "O 2p": 5, "La 5d": 1, "La 4f": 1, "the rest": 1}}, "ground_state": {"method": "r²SCAN", "program": "our DFT code", "energy_above_hull_meV_per_atom": 0, "magnetic_order": "none"}, "run_times": {"this_property": ["Our DFT code, r²SCAN single point with density of states (26 atoms, 60 k-points, 560-point k-mesh for the density of states): 56 s on 16 vCPUs (AMD EPYC)."]}}